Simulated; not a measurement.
{"formula": "C16H16N2", "space_group": "Cc", "property": "orbital make-up of the electronic states", "method": {"name": "r²SCAN+rVV10, with Löwdin's projections of the states", "program": "our DFT code", "known_error": "In our tests on 61 crystals, our DFT code and VASP agreed within 0.05 eV on a centre and 1 point on a share nine times in ten, but another choice of orbitals often changes a share by 10 to 60% of itself, and typically moves a centre by 0.1 eV, or by 0.3 for an early metal's d and 0.7 for a metal's p."}, "notes": ["Our DFT code projects the states on free atoms' orbitals, made orthogonal by Löwdin's method, and our own script averages over energy, so counts and shares are approximate.", "A shell's centre is the mean energy of the middle 80% of its filled states, over all its element's atoms, and its marks are the means around their 10% and 90% points. Its count includes its share of the bonds, so a formally empty shell has one too.", "Energies are from the valence-band top, and states are counted down to −12 eV. A shell may have gaps between its marks, so its centre is a mean and needn't be a level. Weight in a distant band can pull a mark far out, and the centre too.", "The shares of the highest filled and the lowest empty state are means over any states that are degenerate with them. Those within 0.3 eV can differ, since a flatter band nearby can outweigh that state.", "The rest of the states lies in shells that aren't named, such as most elements' outer s, or in no orbital, as between the atoms.", "The remaining notes are on the crystal's structure and ground state.", "In a crystal of molecules, the gap in r²SCAN+rVV10 was typically 35 to 45% narrower than by G₀W₀ in our tests."], "caution": "Some of these results are doubtful; see the notes after them.", "values": {"filled_shells": {"C 2p": {"electrons_per_atom": 2.8, "centre_eV": -5.42, "lower_mark_eV": -9.7, "upper_mark_eV": -1.9}, "H 1s": {"electrons_per_atom": 0.7, "centre_eV": -6.21, "lower_mark_eV": -10.0, "upper_mark_eV": -3.8}, "N 2p": {"electrons_per_atom": 3.2, "centre_eV": -5.19, "lower_mark_eV": -10.1, "upper_mark_eV": -1.0}}, "shares_within_0.3_eV_of_the_valence_band_top_percent": {"C 2p": 57, "N 2p": 37, "H 1s": 5, "the rest": 2}, "shares_within_0.3_eV_of_the_conduction_band_bottom_percent": {"C 2p": 80, "N 2p": 8, "H 1s": 5, "the rest": 8}, "shares_of_the_highest_filled_state_percent": {"C 2p": 57, "N 2p": 37, "H 1s": 4, "the rest": 2}, "shares_of_the_lowest_empty_state_percent": {"C 2p": 73, "N 2p": 13, "H 1s": 7, "the rest": 8}}, "structure": {"cell": {"a": 17.623, "b": 7.568, "c": 12.049, "beta": 131.52}, "sites": [["C", "4a", 0, -0.0079, 0], ["C", "4a", 0.0026, 0.2276, 0.138], ["C", "4a", 0.0542, 0.1159, 0.6249], ["C", "4a", 0.0578, 0.1199, 0.2629], ["C", "4a", 0.0838, 0.0511, 0.7566], ["C", "4a", 0.1133, 0.4755, 0.892], ["C", "4a", 0.1492, 0.4121, 0.029], ["C", "4a", 0.1805, 0.4813, 0.8667], ["C", "4a", 0.2483, 0.3546, 0.1357], ["C", "4a", 0.2795, 0.4224, 0.9748], ["C", "4a", 0.2801, 0.1326, 0.6942], ["C", "4a", 0.3148, 0.3588, 0.1103], ["C", "4a", 0.3537, 0.0948, 0.5637], ["C", "4a", 0.3641, 0.0951, 0.698], ["C", "4a", 0.4656, 0.0904, 0.6355], ["C", "4a", 0.4753, 0.3368, 0.5074], ["H", "4a", 0.0744, 0.249, 0.6195], ["H", "4a", 0.0808, 0.17, 0.3657], ["H", "4a", 0.0971, 0.4044, 0.0475], ["H", "4a", 0.1267, 0.1342, 0.8546], ["H", "4a", 0.1552, 0.469, 0.2627], ["H", "4a", 0.2179, 0.0387, 0.6214], ["H", "4a", 0.2492, 0.2649, 0.6497], ["H", "4a", 0.2732, 0.3048, 0.2398], ["H", "4a", 0.3053, 0.1235, 0.8046], ["H", "4a", 0.3302, 0.4275, 0.9531], ["H", "4a", 0.3124, -0.0244, 0.4984], ["H", "4a", 0.3127, 0.2093, 0.4922], ["H", "4a", 0.3924, 0.3133, 0.1932], ["H", "4a", 0.4348, 0.2505, 0.4115], ["H", "4a", 0.4773, -0.0022, 0.5783], ["H", "4a", 0.4763, 0.4426, 0.8967], ["N", "4a", 0.0135, 0.4765, 0.2834], ["N", "4a", 0.4533, 0.0512, 0.8174]], "relaxed_in": "r²SCAN+rVV10", "starting_structure": "a measured one from the Crystallography Open Database"}, "ground_state": {"method": "r²SCAN+rVV10", "program": "our DFT code", "energy_above_hull_meV_per_atom": 178, "magnetic_order": "none"}, "notes_on_the_results": {"notes": ["What a shell has below the lowest energy that is counted, as in the 2s bands of N, O and F, is left out, so its count can be short. That limit may run through a band here, so the marks and centres of N 2p may depend on it.", "The remaining notes are on the crystal's structure and ground state.", "Its volume ends 8% smaller than in the measured structure from which it began. The calculation leaves out thermal and zero-point expansion."]}, "run_times": {"this_property": ["Our DFT code, r²SCAN+rVV10 single point with density of states (68 atoms, 4×4×4 k-mesh, 9×9×9 k-mesh for the density of states): 5.3 min on 16 vCPUs (AMD EPYC)."]}}